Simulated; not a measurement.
{"title": "A matched pair for the selective deposition of Ru: Ru(tmm)(CO)₃, with BuCN as the inhibitor, on Ru(0001) and on SiOCH", "precursor": "Ru(tmm)(CO)₃ [tricarbonyl(trimethylenemethane)ruthenium]", "inhibitor": "BuCN [pentanenitrile]", "series": ["Selective deposition: Ru(tmm)(CO)₃ [tricarbonyl(trimethylenemethane)ruthenium], after each inhibitor, on two surfaces. The first is bare Ru(0001), and the second is methylated amorphous SiO₂ (a model of SiOCH), with 2.8 Si–CH₃ and 1.4 OH per nm²"], "method": "Plane-wave PAW DFT, on periodic slabs. Learned potentials quenched any glass and proposed the poses and paths, and r²SCAN+rVV10 refined the lowest, so it gives the structures, bond lengths and charges. The other functionals' energies are single points on those structures, with hybrids only where the slab has a gap. A lower pose or path may exist, and only a few sorts of first reaction were searched. On a layer those were up to three sorts at what is left of the surface, and one attack on the inhibitor.", "known_errors": "Such calculations failed our test of whether they predict a measured selectivity. A kinetic rule, which we fixed beforehand, turned their energies into a call of growth on one surface, on the other, or with no selectivity. It was right for 22 of 50 published cases (44%), where always saying “no selectivity” is right for 25. Of the 25 selective cases it got 6 and had 3 backwards, and it called 9 of the other 25 selective. Where all the functionals agreed it was right for 19 of 38. On 24 further cases it got 11, as does that same guess. This tests the slabs, the energies and that rule together, and says nothing of any one energy's accuracy. The simpler comparisons of rates that are given here weren't tested themselves, and neither they nor the methods' agreement should be read as a forecast of whether or where a film grows. Each surface is one small, ideal patch, which is taken to stay as it is. A rate is that of the most reactive site that was found, however scarce, so a face with few such sites can seem as reactive as one with many. Steps, grain boundaries, dirt, later reactions, the precursor's decomposition in the gas and the growth of nuclei are left out, so a ratio of first steps' rates isn't a film's selectivity. This method's transition states missed our check against measurements: r²SCAN+rVV10 put 18 of 19, mostly of small molecules on silicon and metals, lower against the gas than experiments do, and was off by 0.38 eV on average (76% of their mean size, or 3.7 decades in a rate at 250 °C), and rev-vdW-DF2 by 0.30 eV (59%). A second check judged r²SCAN+rVV10's mean errors by pass marks that we fixed beforehand. Its measurements are mostly of small molecules, and its desorptions mostly of weakly bound ones, near 200 K. The 55 free-energy barriers to desorption from metals were 22% off, mostly too high, which passes, but is no better than guessing one value for all (rev-vdW-DF2 was 30% off, mostly too low, and misses). Without Au and Ag r²SCAN+rVV10's error is 32%, which would miss. The 31 on bare oxides and graphite were 18% off, which passes (rev-vdW-DF2 was 29% off, and misses). The 20 prefactors of desorption were 1.5 decades off, mostly too high, which only just passes, but is no better than guessing one value for all. The 16 free-energy barriers to a first reaction on metals were 26% off, mostly too low, which misses (rev-vdW-DF2 was 26% off, mostly too low, and misses). The 14 free-energy barriers to a layer's decomposition on metals were 51% off, mostly too high, which misses, and is no better than guessing one value for all (rev-vdW-DF2 was 50% off, and misses). The worst was four times too high, in a perfect layer that left its fragments no free site, and 3 more layers gave no value. The 10 chances that a precursor reacts at a collision were 4.2 decades off, too high in 8, which misses, and is no better than guessing one value for all (rev-vdW-DF2 was 4.0 decades off, too high in 8, and misses). About half of those references are our estimates from the dose that saturates a face, whereas the calculation is for its best site. The 12 chances that H₂ or CH₄ reacts at a collision with a metal were 1.6 decades off, too high in 12, which passes (rev-vdW-DF2 was 1.0 decades off, too high in 10, and passes). The 43 full layers' densities were 27% off, which misses. On metals the outcome was right for 42 of 43 molecules that react on heating, and 18 of 27 that leave whole, which misses. Another 5 of its slowest cases hadn't ended. No rate was checked for a precursor of Mo, Ru or Hf, on a native oxide, or for any precursor on a layer. The SiOCH slab may not be in its lowest form. ", "definitions": "Energies are electronic ones, in eV, with no zero-point term. A binding energy, a top and a reaction energy count from the surface and the molecule apart, and are negative where they lie lower. A reaction's top is its highest saddle, or what stands in for one, and its products may lie higher still. Its barrier is that top above the whole molecule's bound state, as it's given. No barrier was searched between that state and the gas or a path's start, so the desorption barrier is taken as the binding's size. A reaction's values are those of the site where its path was followed, and its product may lie lower at another. A table of the fastest reaction's rates takes each method's own fastest at each temperature. But on a layer each reaction's way in from the gas was followed too, and gives the top where it's the harder step. A star marks what is bound to the surface, and ·H a molecule or ligand that has taken up a hydrogen.", "rates": {"about": "Rates are by transition-state theory, from each named method's energies on r²SCAN+rVV10's structures, with a value for each temperature. The spread is the range of the methods' logarithms. rev-vdW-DF2 and optB88-vdW are close kin, so their agreement shows little. Gases are ideal, with their translation, rigid rotation, symmetry number and spin. Calculated vibrations are r²SCAN+rVV10's harmonic ones, of the whole molecule and of the surface's light atoms that it engages. A small imaginary one counts as real, and any under 50 cm⁻¹ is raised to that. Estimated vibrations come from a rule of ours, which turns a gas's rigid motions into soft vibrations and is fitted to calculated ones, so their prefactors are only typical ones. On 919 calculated states, most of them outside that fit, it misses the free energy's thermal part by 12% on average (about 13-fold in a rate at 280 °C), and by far more with bulky ligands, so it's shifted to match a like calculated state where there is one. For a bulky precursor that is bonded or reacting on an insulator's layer, that shift instead comes from fits of ours to how tightly its structure is held, made on about 4,000 calculated states. With each face left out in turn, they miss those states' thermal part by 5% on average (about threefold in a rate at 250 °C). They're less sure in the most crowded states, and at a top that is no saddle. On a conductor's layer the same fits are used, and are less sure, since they were made on insulators. They're corrected there by half of their mean miss on the clean face, for that precursor or else for others. Every site is taken to cover 0.2 nm², to match the calculated one, to ignore its neighbours and to trap each molecule that strikes it while it's empty. Desorption follows from that by detailed balance. “At once” marks a constant over kT/h, about 10¹³ s⁻¹, where this theory fails and no spread is given. A reaction's rate is how fast an unreacted site is converted for good, if that were its only reaction. A product can fall back until its by-product leaves, or until a further step uses it up, which is assumed to take a second. Only the time that a site spends unreacted is counted, so a rate can exceed that step's. An H atom that splits off an arriving molecule on a metal is assumed not to return. The rate includes the wait for a molecule, so it can't exceed the collisions, and methods that all reach that limit may still differ on the barrier. Tunnelling, other conformers and a weakly bound molecule's free gliding are left out, so the spread isn't the whole error. These are single steps on an ideal face, and not rates of growth.", "celsius": [150, 250, 350], "pressures_Pa": {"precursor": 10, "inhibitor": 100}}, "surfaces": {"Ru(0001)": {"is": "bare Ru(0001)", "work_function_eV": {"r²SCAN+rVV10": 5.15}}, "SiOCH": {"is": "methylated amorphous SiO₂ (a model of SiOCH), with 2.8 Si–CH₃ and 1.4 OH per nm²", "note": "This is one patch of 1.5 nm² of one glass, whose sites differ from each other and from other patches'. It has strained small rings, and hollows about 5 Å deep. Its methyls are all on top, where a real low-k film also has them inside, and often pores.", "slab's_band_edges_from_the_vacuum_eV": {"r²SCAN+rVV10": {"highest_filled": -7.73, "lowest_empty": -1.43}, "HSE06-D3(BJ)": {"highest_filled": -8.57, "lowest_empty": -1.24}}}}, "precursor_on_the_clean_surfaces": {"Ru(0001)": {"cell": "1.01 nm², 64 atoms before the gas, 3×3 k-points and 540 eV", "doubts": ["Some of these results are doubtful; see the notes after them."], "whole_molecule": {"held_by": "10 bonds between its C and the face's Ru, 3 bonds between its Ru and the face's Ru and 1 bond between its O and the face's Ru", "shortest_distances_Å": {"its C to the face's Ru": 2.0, "its Ru to the face's Ru": 2.66, "its O to the face's Ru": 2.19}, "its_most_stretched_bond": "Ru–C, by 61%", "bader_charge_of_the_bound_molecule_e": -1.39, "binding_energy_eV": {"r²SCAN+rVV10": -4.17, "rev-vdW-DF2": -3.54, "optB88-vdW": -3.2, "spread": "0.97 eV (23%)"}, "vibrations": "calculated", "desorption": {"log10_prefactor_per_second_at_250_C": 18.9, "log10_rate_constant_per_second": {"r²SCAN+rVV10": [-32.3, -22.5, -15.8], "rev-vdW-DF2": [-24.7, -16.3, -10.7], "optB88-vdW": [-20.7, -13.1, -8.0], "spread": [11.6, 9.4, 7.8]}}}, "fastest_reaction_by_r²SCAN+rVV10_at_250_C": {"equation": "Ru(tmm)(CO)₃ → C₇H₅O₃Ru* + H*, by C–H scission", "doubts": ["Its top is the highest structure on the lowest way through all that DFT's search calculated, and may be no true saddle.", "Some of these results are doubtful; see the notes after them."], "sort": "scission of one of its C–H bonds", "lengths_at_its_top_Å": {"C–H, parting": 1.57}, "bader_charge_of_the_gas's_atoms_at_its_end_e": -1.74, "barrier_eV": {"r²SCAN+rVV10": 0.26, "rev-vdW-DF2": 0.26, "optB88-vdW": 0.31, "spread": "0.05 eV (19%)"}, "top_eV": {"r²SCAN+rVV10": -3.91, "rev-vdW-DF2": -3.27, "optB88-vdW": -2.89, "spread": "1.02 eV (26%)"}, "reaction_energy_eV": {"r²SCAN+rVV10": -4.55, "rev-vdW-DF2": -3.88, "optB88-vdW": -3.49, "spread": "1.06 eV (23%)"}, "vibrations": "calculated", "log10_prefactor_per_second_at_250_C": 13.1, "notes_on_the_results": {"doubts": ["An approximate top stands in for its transition state, so its rate is rough."]}}, "log10_rate_of_the_fastest_reaction_per_site_per_second": {"r²SCAN+rVV10": [4.2, 4.2, 4.1], "rev-vdW-DF2": [4.2, 4.2, 4.1], "optB88-vdW": [4.2, 4.2, 4.1], "spread": [0.0, 0.0, 0.0]}, "other_reactions": [{"equation": "Ru(tmm)(CO)₃ → Ru(tmm)(CO)₂* + CO*", "doubts": ["Some of these results are doubtful; see the notes after them."], "r²SCAN+rVV10": {"reaction_energy_eV": -4.26}, "notes_on_the_results": {"doubts": ["At 250 °C its product mostly falls back.", "Its top has no imaginary vibration among the atoms that were moved, so it's very flat, or needs more of the face to move.", "Its reaction energy is that of a lower form of the product, to which no way was calculated."]}}], "notes_on_the_results": {"doubts": ["The bound molecule has a bond far longer than in the gas (Ru–C, by 61%), so it's only loosely called whole. Its binding, and the barriers that count from it, are those of a molecule that has already opened or partly come apart."]}}, "SiOCH": {"cell": "1.45 nm², 109 atoms before the gas, 1×1 k-points and 540 eV", "whole_molecule": {"held_by": "1 hydrogen bond between its O and the face's H", "shortest_distances_Å": {"its O to the face's H": 2.1}, "bader_charge_of_the_bound_molecule_e": 0.0, "binding_energy_eV": {"r²SCAN+rVV10": -0.62, "rev-vdW-DF2": -0.55, "optB88-vdW": -0.78, "HSE06-D3(BJ)": -0.7, "ωB97M-V": -0.64, "spread": "0.23 eV (37%)"}, "vibrations": "calculated", "desorption": {"log10_prefactor_per_second_at_250_C": 17.4, "log10_rate_constant_per_second": {"r²SCAN+rVV10": [11.4, 12.6, "at once"], "rev-vdW-DF2": [12.3, "at once", "at once"], "optB88-vdW": [9.5, 11.0, 12.0], "HSE06-D3(BJ)": [10.5, 11.8, 12.7], "ωB97M-V": [11.2, 12.4, "at once"], "spread": [2.8, null, null]}}}, "fastest_reaction_by_r²SCAN+rVV10_at_250_C": {"equation": "O–H* + Ru(tmm)(CO)₃ → O–Ru(CO)₃(tmm·H)*", "doubts": ["Some of these results are doubtful; see the notes after them."], "sort": "addition of the face's O–H to its tmm ligand and its Ru", "lengths_at_its_top_Å": {"O–H, parting": 0.99, "H–C, forming": 1.87, "Ru–O, forming": 2.7}, "bader_charge_of_the_gas's_atoms_at_its_end_e": 0.73, "barrier_eV": {"r²SCAN+rVV10": 1.07, "rev-vdW-DF2": 1.01, "optB88-vdW": 1.0, "HSE06-D3(BJ)": 1.14, "ωB97M-V": 1.27, "spread": "0.27 eV (25%)"}, "top_eV": {"r²SCAN+rVV10": 0.46, "rev-vdW-DF2": 0.47, "optB88-vdW": 0.22, "HSE06-D3(BJ)": 0.44, "ωB97M-V": 0.63, "spread": "0.41 eV (89%)"}, "reaction_energy_eV": {"r²SCAN+rVV10": -0.94, "rev-vdW-DF2": -0.77, "optB88-vdW": -1.09, "HSE06-D3(BJ)": -0.95, "ωB97M-V": -1.05, "spread": "0.32 eV (34%)"}, "vibrations": "calculated", "log10_prefactor_per_second_at_250_C": 13.0, "notes_on_the_results": {"doubts": ["By r²SCAN+rVV10 at 250 °C its product mostly falls back, so its rate rests on the assumed further step, and would be higher if that is quicker.", "Its saddle is very loose, or another motion's.", "Its reaction energy is that of a lower form of the product, to which no way was calculated."]}}, "log10_rate_of_the_fastest_reaction_per_site_per_second": {"r²SCAN+rVV10": [-6.7, -6.1, -7.2], "rev-vdW-DF2": [-6.9, -7.6, -8.6], "optB88-vdW": [-4.0, -4.6, -6.1], "HSE06-D3(BJ)": [-6.5, -6.0, -7.2], "ωB97M-V": [-8.8, -7.3, -6.6], "spread": [4.8, 3.0, 2.5]}, "other_reactions": [{"equation": "Ru(tmm)(CO)₃ → Ru(tmm)(CO)₂* + CO", "r²SCAN+rVV10": {"reaction_energy_with_the_by_product_in_the_gas_eV": 1.17}}]}}, "inhibitor_on_the_clean_surfaces": {"Ru(0001)": {"cell": "1.01 nm², 64 atoms before the gas, 3×3 k-points and 510 eV", "whole_molecule": {"held_by": "3 bonds between its N and the face's Ru and 3 bonds between its C and the face's Ru", "shortest_distances_Å": {"its N to the face's Ru": 2.03, "its C to the face's Ru": 2.16}, "its_most_stretched_bond": "C–N, by 16%", "bader_charge_of_the_bound_molecule_e": -0.85, "binding_energy_eV": {"r²SCAN+rVV10": -2.47, "rev-vdW-DF2": -2.15, "optB88-vdW": -2.03, "spread": "0.44 eV (18%)"}, "vibrations": "calculated", "desorption": {"log10_prefactor_per_second_at_250_C": 18.8, "log10_rate_constant_per_second": {"r²SCAN+rVV10": [-10.7, -5.0, -1.2], "rev-vdW-DF2": [-6.9, -1.9, 1.4], "optB88-vdW": [-5.5, -0.8, 2.3], "spread": [5.2, 4.2, 3.5]}}}, "fastest_reaction_by_r²SCAN+rVV10_at_250_C": {"equation": "BuCN → C₅H₈N* + H*, by C–H scission", "doubts": ["Some of these results are doubtful; see the notes after them."], "sort": "scission of one of its C–H bonds", "lengths_at_its_top_Å": {"C–H, parting": 1.6}, "bader_charge_of_the_gas's_atoms_at_its_end_e": -1.32, "barrier_eV": {"r²SCAN+rVV10": 0.75, "rev-vdW-DF2": 0.74, "optB88-vdW": 0.85, "spread": "0.11 eV (15%)"}, "top_eV": {"r²SCAN+rVV10": -1.73, "rev-vdW-DF2": -1.41, "optB88-vdW": -1.18, "spread": "0.55 eV (32%)"}, "reaction_energy_eV": {"r²SCAN+rVV10": -2.36, "rev-vdW-DF2": -1.96, "optB88-vdW": -1.71, "spread": "0.65 eV (28%)"}, "vibrations": "calculated", "log10_prefactor_per_second_at_250_C": 12.8, "notes_on_the_results": {"doubts": ["By r²SCAN+rVV10 at 250 °C its H could return within a second, so its rate holds only if that H is carried off."]}}, "log10_rate_of_the_fastest_reaction_per_site_per_second": {"r²SCAN+rVV10": [5.1, 5.4, 5.4], "rev-vdW-DF2": [5.1, 5.4, 5.4], "optB88-vdW": [4.1, 5.3, 5.4], "spread": [1.0, 0.1, 0.0]}}, "SiOCH": {"cell": "1.45 nm², 109 atoms before the gas, 1×1 k-points and 540 eV", "whole_molecule": {"held_by": "1 hydrogen bond between its N and the face's H", "shortest_distances_Å": {"its N to the face's H": 1.79}, "bader_charge_of_the_bound_molecule_e": 0.03, "binding_energy_eV": {"r²SCAN+rVV10": -0.9, "rev-vdW-DF2": -0.86, "optB88-vdW": -1.11, "HSE06-D3(BJ)": -1.0, "ωB97M-V": -0.95, "spread": "0.25 eV (28%)"}, "vibrations": "calculated", "desorption": {"log10_prefactor_per_second_at_250_C": 17.6, "log10_rate_constant_per_second": {"r²SCAN+rVV10": [8.1, 10.0, 11.2], "rev-vdW-DF2": [8.7, 10.4, 11.5], "optB88-vdW": [5.6, 7.9, 9.5], "HSE06-D3(BJ)": [7.0, 9.0, 10.4], "ωB97M-V": [7.5, 9.5, 10.8], "spread": [3.1, 2.5, 2.0]}}}, "fastest_reaction_by_r²SCAN+rVV10_at_250_C": {"equation": "O–H* + BuCN → O–(BuCN·H)*", "doubts": ["Some of these results are doubtful; see the notes after them."], "sort": "addition of the face's O–H across its C≡N bond", "lengths_at_its_top_Å": {"O–H, parting": 1.67, "H–N, forming": 1.08, "C–O, forming": 2.19}, "bader_charge_of_the_gas's_atoms_at_its_end_e": 0.26, "barrier_eV": {"r²SCAN+rVV10": 2.13, "rev-vdW-DF2": 2.0, "optB88-vdW": 2.05, "HSE06-D3(BJ)": 2.3, "ωB97M-V": 2.36, "spread": "0.36 eV (17%)"}, "top_eV": {"r²SCAN+rVV10": 1.23, "rev-vdW-DF2": 1.14, "optB88-vdW": 0.94, "HSE06-D3(BJ)": 1.3, "ωB97M-V": 1.4, "spread": "0.46 eV (37%)"}, "reaction_energy_eV": {"r²SCAN+rVV10": -0.76, "rev-vdW-DF2": -0.66, "optB88-vdW": -0.83, "HSE06-D3(BJ)": -0.83, "ωB97M-V": -0.66, "spread": "0.17 eV (22%)"}, "vibrations": "calculated", "log10_prefactor_per_second_at_250_C": 12.4, "notes_on_the_results": {"doubts": ["Its reaction energy is that of a lower form of the product, to which no way was calculated."]}}, "log10_rate_of_the_fastest_reaction_per_site_per_second": {"r²SCAN+rVV10": [-14.7, -11.9, -10.0], "rev-vdW-DF2": [-13.7, -11.1, -9.7], "optB88-vdW": [-11.5, -9.1, -8.3], "HSE06-D3(BJ)": [-15.5, -12.6, -10.5], "ωB97M-V": [-16.8, -13.6, -11.4], "spread": [5.3, 4.5, 3.1]}}}, "inhibitor_layers": {"Ru(0001)": {"form": "a layer of C₅H₈N from BuCN, held by N–Ru and C–Ru bonds (BuCN → C₅H₈N* + ½ H₂)", "molecules_in_the_cell": 4, "molecules_per_nm2": 2.5, "height_Å": 4.1, "bonds_to_the_face": {"C–Ru": {"for_each_molecule": 3.8, "mean_Å": 2.21}, "N–Ru": {"for_each_molecule": 3.0, "mean_Å": 2.1}}, "share_of_the_face_hidden_from_above": 0.85, "widest_opening_from_above_Å": 2.6, "widest_opening_with_one_missing_Å": 4.7, "energy_of_adding_the_first_eV": {"r²SCAN+rVV10": -1.81, "rev-vdW-DF2": -1.51, "optB88-vdW": -1.32, "spread": "0.49 eV (27%)"}}, "SiOCH": {"no_layer": "No layer was built, since by r²SCAN+rVV10 the whole molecule leaves within a second even at 100 °C, and no reaction that was found would leave a lasting product within an hour at 1 kPa and up to 400 °C."}}, "precursor_on_a_full_layer": {"Ru(0001)": {"cell": "1.57 nm², with 156 atoms in the slab and its layer, 2×2 k-points and a cutoff of 540 eV", "not_searched": ["No attack on the inhibitor was searched, since none of the usual sorts suits it and this precursor."], "whole_molecule": {"held_by": "no bond or hydrogen bond, going by distances", "shortest_distances_Å": {"its H to the face's Ru": 3.04}, "height_of_its_Ru_above_the_undisturbed_layer's_highest_heavy_atom_Å": 2.7, "bader_charge_of_the_bound_molecule_e": -0.03, "binding_energy_eV": {"r²SCAN+rVV10": -0.73, "rev-vdW-DF2": -0.61, "optB88-vdW": -0.85, "spread": "0.24 eV (33%)"}, "vibrations": "estimated", "desorption": {"log10_prefactor_per_second_at_250_C": 17.6, "log10_rate_constant_per_second": {"r²SCAN+rVV10": [10.2, 11.6, 12.6], "rev-vdW-DF2": [11.7, 12.8, "at once"], "optB88-vdW": [8.8, 10.5, 11.6], "spread": [2.9, 2.3, null]}}}, "fastest_reaction_by_r²SCAN+rVV10_at_250_C": {"equation": "Ru(tmm)(CO)₃ → C₇H₅O₃Ru* + H*, by C–H scission", "doubts": ["Some of these results are doubtful; see the notes after them."], "sort": "scission of one of its C–H bonds", "lengths_at_its_top_Å": {"C–H, parting": 1.62}, "barrier_eV": {"r²SCAN+rVV10": 1.09, "rev-vdW-DF2": 1.21, "optB88-vdW": 1.25, "spread": "0.16 eV (15%)"}, "top_eV": {"r²SCAN+rVV10": 0.36, "rev-vdW-DF2": 0.6, "optB88-vdW": 0.4, "spread": "0.24 eV (67%)"}, "reaction_energy_eV": {"r²SCAN+rVV10": -0.09, "rev-vdW-DF2": 0.22, "optB88-vdW": 0.04, "spread": "0.31 eV"}, "vibrations": "estimated", "log10_prefactor_per_second_at_250_C": 12.1, "notes_on_the_results": {"doubts": ["By r²SCAN+rVV10 at 250 °C its H could return within a second, so its rate holds only if that H is carried off."]}}, "log10_rate_of_the_fastest_reaction_per_site_per_second": {"r²SCAN+rVV10": [-4.2, -3.8, -3.4], "rev-vdW-DF2": [-7.1, -6.1, -5.3], "optB88-vdW": [-4.8, -4.2, -3.7], "spread": [2.9, 2.3, 1.9]}}}, "precursor_on_a_layer_with_one_molecule_missing": {"Ru(0001)": {"cell": "1.57 nm², with 142 atoms in the slab and its layer, 2×2 k-points and a cutoff of 540 eV", "not_searched": ["No attack on the inhibitor was searched, since none of the usual sorts suits it and this precursor."], "whole_molecule": {"held_by": "bonding of its C to the face's Ru, bonding of its Ru to an inhibitor's N, bonding of its Ru to the face's Ru and bonding of its O to the face's Ru", "shortest_distances_Å": {"its Ru to an inhibitor's N": 2.13, "its C to the face's Ru": 1.93}, "height_of_its_Ru_above_the_undisturbed_layer's_highest_heavy_atom_Å": -0.5, "bader_charge_of_the_bound_molecule_e": -0.64, "binding_energy_eV": {"r²SCAN+rVV10": -3.35, "rev-vdW-DF2": -2.82, "optB88-vdW": -2.81, "spread": "0.54 eV (16%)"}, "vibrations": "estimated", "desorption": {"log10_prefactor_per_second_at_250_C": 19.1, "log10_rate_constant_per_second": {"r²SCAN+rVV10": [-20.6, -13.0, -7.8], "rev-vdW-DF2": [-14.3, -7.9, -3.6], "optB88-vdW": [-14.2, -7.8, -3.5], "spread": [6.4, 5.2, 4.3]}}}, "fastest_reaction_by_r²SCAN+rVV10_at_250_C": {"equation": "Ru(tmm)(CO)₃ → C₇H₅O₃Ru* + H*, by C–H scission", "doubts": ["Some of these results are doubtful; see the notes after them."], "sort": "scission of one of its C–H bonds", "lengths_at_its_top_Å": {"C–H, parting": 1.67}, "barrier_eV": {"r²SCAN+rVV10": 0.48, "rev-vdW-DF2": 0.46, "optB88-vdW": 0.52, "spread": "0.06 eV (12%)"}, "top_eV": {"r²SCAN+rVV10": -2.87, "rev-vdW-DF2": -2.36, "optB88-vdW": -2.29, "spread": "0.58 eV (20%)"}, "reaction_energy_eV": {"r²SCAN+rVV10": -3.3, "rev-vdW-DF2": -2.77, "optB88-vdW": -2.72, "spread": "0.58 eV (18%)"}, "vibrations": "estimated", "log10_prefactor_per_second_at_250_C": 12.8, "notes_on_the_results": {"doubts": ["By r²SCAN+rVV10 at 250 °C its H could return within a second, so its rate holds only if that H is carried off."]}}, "log10_rate_of_the_fastest_reaction_per_site_per_second": {"r²SCAN+rVV10": [4.2, 4.2, 4.1], "rev-vdW-DF2": [4.2, 4.2, 4.1], "optB88-vdW": [4.2, 4.2, 4.1], "spread": [0.0, 0.0, 0.0]}, "other_reactions": [{"equation": "Ru(tmm)(CO)₃ → Ru(tmm)(CO)₂* + CO*", "doubts": ["Some of these results are doubtful; see the notes after them."], "r²SCAN+rVV10": {"reaction_energy_eV": -3.37}, "notes_on_the_results": {"doubts": ["At 250 °C its product mostly falls back.", "Its saddle wasn't followed down to the reactants and the products.", "Its own way in had a hump, which isn't counted, since in the learned potential another pose gets to the face more easily. No path between the two was searched.", "The search moved inhibitors by up to 2.5 Å across the face, and the energies include that. No barrier to those moves was calculated, so the layer may block more than this shows."]}}]}}, "comparison": {"about": "These are calculated steps on ideal slabs, and no forecast of whether or where a film grows, even where the methods agree. A rule that we built on such steps called 22 of 50 published cases of selective deposition rightly (44%), where always saying “no selectivity” gets 25. What follows comes from the same states as the rates above. The precursor's uptake is how often an empty site gains it for at least a second. Where the bound molecule stays that long, every collision is assumed to count, less any that a calculated saddle before that state turns back. Otherwise it's the collisions times the chance of its likeliest reaction that leaves its central atom there. It has a range where a product can fall back or carry that atom off, or where the whole molecule, if it ignored its neighbours, would fill most sites but leaves within a second, as the further step that uses that state up takes a second or no time. Where r²SCAN+rVV10 has a by-product leave within that second, its calculated exit is the further step, and gives no range. By our own criterion the inhibitor stays where a lone molecule takes the layer's form within 100 s at 100 Pa, and then can't return to the gas within a second. A form that loses an H to a metal, or an acidic one to a bare metallic nitride's N or a metal's adsorbed O (whose hop to the metal is assumed), stays instead unless it's over 0.2 eV uphill in free energy, with that H adsorbed or gone as H₂ at 0.1 Pa, and always where we lack the H's energy. The layer is then taken to be complete, unless heat removes one of its molecules, or takes one over the top of a scission on a metal (other than a β hydrogen's), within a second, which may only thin it, and the precursor then has no rate. Nor has it where a form that wouldn't last crosses such a top, or loses one of two fragments other than H, sooner than it returns to the gas. Otherwise, where no form stays the surface is taken to be clean, though a few molecules may still break there, and where only another form does, whose layer wasn't calculated, the precursor has no rate. A layer is full by our own cut-off on what a further molecule gains, and a missing molecule's site is as it was before the inhibitor came. Further bonds, cross-links and reactions of a molecule's leftover ligands are left out, and only a few sorts of loss were searched. A form that has given off a by-product is assumed not to return, though on a hydroxylated oxide it might, by taking a neighbouring OH's proton.", "the_inhibitor's_fate": {"Ru(0001)": {"note": "These leave out its decomposition, which has no calculated rate.", "r²SCAN+rVV10": ["stays unless it decomposes", "stays unless it decomposes", "stays unless it decomposes"], "rev-vdW-DF2": ["stays unless it decomposes", "stays unless it decomposes", "stays unless it decomposes"], "optB88-vdW": ["stays in another form", "stays unless it decomposes", "stays unless it decomposes"]}, "SiOCH": {"r²SCAN+rVV10": ["reacts too slowly to stay", "reacts too slowly to stay", "reacts too slowly to stay"], "rev-vdW-DF2": ["reacts too slowly to stay", "reacts too slowly to stay", "doesn't stay"], "optB88-vdW": ["reacts too slowly to stay", "reacts too slowly to stay", "doesn't stay"], "HSE06-D3(BJ)": ["reacts too slowly to stay", "reacts too slowly to stay", "reacts too slowly to stay"], "ωB97M-V": ["reacts too slowly to stay", "reacts too slowly to stay", "reacts too slowly to stay"]}}, "log10_of_the_precursor's_uptake_on_Ru(0001)_over_that_on_SiOCH": {"without the inhibitor": {"r²SCAN+rVV10": [11.0, 10.3, "8.9 to 11.4"], "rev-vdW-DF2": [11.2, "9.9 to 11.8", "9.0 to 12.7"], "optB88-vdW": [8.2, "7.5 to 8.8", "7.0 to 10.2"], "spread": [3.0, 3.0, 2.5]}}, "at_250_C": {"the inhibitor": "By r²SCAN+rVV10, on Ru(0001) the inhibitor stays unless it decomposes, and on SiOCH it reacts too slowly to stay. On Ru(0001) no rate is given for the layer's loss by heat or H₂. The film's own surface is like Ru(0001), so in this model further doses of the inhibitor would fare on the film as they do there.", "without the inhibitor": "By r²SCAN+rVV10, on Ru(0001) the precursor binds by 4.2 eV and stays, and is assumed to be taken up at every collision, which is an upper limit, as any barrier on its way in is left out. On Ru(0001) its bound state already has a bond far longer than in the gas, and so is partly reacted. On SiOCH the precursor is taken up by reacting (O–H* + Ru(tmm)(CO)₃ → O–Ru(CO)₃(tmm·H)*), at about 10^-6 s⁻¹. On SiOCH that reaction may have an easier way than the one that is given, so the rate may be too low. Its calculated uptake is at least tenfold faster on Ru(0001) by all 3 methods."}}, "run_times": {"about": "Measured hours of all the calculations that this pair draws on, most of which other records share. A card is a GPU.", "programs": ["dft", "dft", "PET-MAD-S 1.6.0", "dft-python", "simple-dftd3 1.7"], "r²SCAN+rVV10": {"core_hours": 1302.83}, "rev-vdW-DF2": {"core_hours": 136.73}, "optB88-vdW": {"core_hours": 173.98}, "HSE06-D3(BJ)": {"core_hours": 14.86, "card_hours": 0.05}, "ωB97M-V": {"core_hours": 19.22, "card_hours": 0.1}, "searches, and other runs": {"core_hours": 300.53, "card_hours": 0.19}}}